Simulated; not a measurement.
{"formula": "LaCu2SiP", "space_group": "I4mm", "property": "Bader charges", "method": {"name": "r²SCAN, with Bader's analysis of the density", "program": "our DFT code", "known_error": "In our tests on over 100 crystals, our DFT code's and VASP's mean charges of an element differed by 0.01 e in the median, and by about 0.3 e at most, in perchlorates, where our DFT code's match a calculation with all the electrons."}, "notes": ["A Bader charge is not an oxidation state: in a salt it's usually smaller, and in an alloy it also counts how the atoms share the space.", "Our own script averages the atoms' charges, and gives any maximum of the density on a bond between two like atoms of a non-metal or metalloid to those atoms.", "Electrons between the atoms, as in an electride, count as an atom's unless the density has a maximum there."], "structure": {"cell": {"a": 4.158, "c": 9.684}, "sites": [["La", "2a", 0, 0, 0], ["Cu", "4b", 0, 0.5, 0.2502], ["Si", "2a", 0, 0, 0.3696], ["P", "2a", 0, 0, 0.6116]], "relaxed_in": "r²SCAN", "starting_structure": "a calculated one from the Open Quantum Materials Database"}, "values": {"mean_charges_e": {"La": 1.54, "Cu": -0.09, "Si": -0.08, "P": -1.28}, "mean_basin_volumes_Å3": {"La": 20.2, "Cu": 13.5, "Si": 15.8, "P": 20.5}}, "ground_state": {"method": "r²SCAN", "program": "our DFT code", "energy_above_hull_meV_per_atom": 62, "magnetic_order": "none"}, "run_times": {"this_property": ["Our DFT code, r²SCAN single point with Bader charges (5 atoms, 1,125 k-points): 22 s on 4 vCPUs (AMD EPYC)."]}}